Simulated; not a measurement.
{"formula": "RbLiNd2S4", "space_group": "Cmcm", "property": "effective masses", "method": {"name": "r²SCAN+rVV10 without spin–orbit coupling or phonons, as the bare bands' conductivity masses, averaged over each edge's carriers at 300 K", "program": "Our DFT code and BoltzTraP2 26.3.1", "known_error": "We have no test with 4f electrons in the core, and in our tests against HSE06 with spin–orbit coupling, r²SCAN's mean masses were 8% off for the electrons of 12 semiconductors and 13% off for the holes of nine, which were mostly too light."}, "notes": ["A carrier's mass is the harmonic mean over directions.", "The distance to the next band is the least at one k-point, among the states within 0.1 eV of the edge.", "Real 4f levels, which are left out, can lie within the gap, and then take the place of a band edge.", "Coordinates of k are in the reciprocal axes of the conventional cell.", "The remaining notes are on the crystal's structure and ground state.", "Nd is calculated as trivalent, with its 4f electrons held in the core, so their moment and levels are left out. Its PAW file is pslibrary's, regenerated with an added f projector that was set by agreement with VASP.", "The gap in r²SCAN+rVV10 is usually too narrow, but the 4f levels that are left out, above all Pr's and Tb's, can really lie inside a wide gap, and make the real one narrower still."], "caution": "Some of these results are doubtful; see the notes after them.", "values": {"electron_mass_mₑ": 0.58, "electron_masses_by_direction_mₑ": {"along a": 0.3, "along b": 0.76, "along c": 1.9}, "electron_density_of_states_mass_mₑ": 0.73, "effective_density_of_conduction_states_at_300_K_per_cm3": 1.6e+19, "conduction_bottom_at": "zone-boundary point k = (0, 1, 0)", "distance_to_the_next_conduction_band_eV": 0.0, "hole_mass_mₑ": 1.6, "hole_masses_by_direction_mₑ": {"along c": 0.76, "along a": 2.6, "along b": 5.4}, "hole_density_of_states_mass_mₑ": 4.3, "effective_density_of_valence_states_at_300_K_per_cm3": 2.2e+20, "valence_top_at": "near k = (0, 1, 0.39)", "distance_to_the_next_valence_band_eV": 0.0}, "structure": {"cell": {"a": 4.153, "b": 13.885, "c": 14.255}, "sites": [["Rb", "4c", 0, 0.1063, 0.25], ["Li", "4c", 0, 0.8323, 0.25], ["Nd", "8f", 0, 0.366, 0.0602], ["S", "4a", 0, 0, 0], ["S", "4c", 0, 0.4206, 0.25], ["S", "8f", 0, 0.2611, 0.6095]], "relaxed_in": "r²SCAN+rVV10", "starting_structure": "a calculated one from the Alexandria database"}, "ground_state": {"method": "r²SCAN+rVV10", "program": "our DFT code", "energy_above_hull_meV_per_atom": 0, "magnetic_order_without_4f_moments": "none"}, "notes_on_the_results": {"notes": ["HSE06 puts the valence top at Γ, so the holes' masses may differ from these.", "A check of the slopes at some points suggests that the interpolation makes the holes about 7% too light."]}, "run_times": {"this_property": ["Our DFT code, r²SCAN+rVV10 single point with band energies, 6 runs (16 atoms, 24 k-points): from 8 s (bands at 243 k-points) to 24 s (bands at 320 k-points) on 16 vCPUs, summing to 96 s.", "Our DFT code, r²SCAN+rVV10 single point with band energies (16 atoms, 24 k-points, bands at 1 k-point): 18 s on 4 vCPUs (Intel Xeon).", "BoltzTraP2, band interpolation and Boltzmann transport (16 atoms, 8 bands, 647 irreducible k-points): 19 s on 4 vCPUs (AMD EPYC).", "Together these used 28 vCPU-minutes."]}}